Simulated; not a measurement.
{"formula": "Cs4SiTe4", "space_group": "P-43n", "property": "lattice thermal conductivity", "of": {"temperature_K": 600}, "method": {"name": "the phonons' Boltzmann equation with three-phonon, four-phonon and isotope scattering, and wave-like tunnelling between branches, on forces from r²SCAN+rVV10", "program": "The DFT code, phono3py 4.13 and FourPhonon 1.3, with our own scripts for the force constants", "known_error": "In our tests near 300 K, some in PBEsol, crystals that were too anharmonic for this method or had imaginary modes came out at 0.3 to 4 times the measured value."}, "notes": ["An element's sites are numbered in the order in which the structure lists them.", "Wavevectors q are in the reciprocal axes of the conventional cell.", "The values leave out spin–orbit coupling.", "The remaining notes are on the crystal's structure and ground state.", "The gap in r²SCAN+rVV10 is typically 20 to 30% too narrow, by our tests.", "With spin–orbit coupling a gap in r²SCAN+rVV10 is usually too narrow, so it needn't be nearer the real one than the gap without."], "caution": "Some of these results are doubtful; see the notes after them.", "structure": {"cell": {"a": 15.066}, "sites": [["Cs", "8e", 0.1505, 0.1505, 0.1505], ["Cs", "24i", 0.0874, 0.3496, 0.8654], ["Si", "2a", 0, 0, 0], ["Si", "6c", 0.25, 0.5, 0], ["Te", "8e", 0.4033, 0.4033, 0.4033], ["Te", "24i", 0.0937, 0.3417, 0.6051]], "relaxed_in": "r²SCAN+rVV10", "starting_structure": "a measured one from the Crystallography Open Database"}, "values": {"conductivity_W_per_m_K": null}, "ground_state": {"method": "r²SCAN+rVV10", "program": "dft", "energy_above_hull_meV_per_atom": 0, "magnetic_order": "none"}, "notes_on_the_results": {"notes": ["The conductivity isn't settled, since in displacements as large as thermal motion's at 600 K the cubic forces are 35.0% of the harmonic ones, and we trust force constants of the lattice at rest only up to 30%. The fitted force constants give no imaginary phonon.", "Its phonons' widths are on average 11.0% of their frequencies, where we trust this perturbation theory only up to 8%. The solution itself came to 0.25 W/(m K), as a mean over directions. That and the figures below may be far off, and count as no values. In our tests, crystals that were too anharmonic mostly came out at 0.4 to 0.9 times their measured conductivities, but CuI at 4 times. The force constants were fitted to the forces in 20 randomly displaced supercells, with Born charges found by perturbation theory with r²SCAN.", "The heat capacity is 0.86 MJ/(m³ K). In displacements as large as classical thermal motion's, the cubic forces are 35% of the harmonic ones. The strongest bonds set that figure, which says little of a loosely held atom. Over all the modes, most of which carry little heat, the phonons' widths are on average 11.0% of their frequencies. Four-phonon collisions make 13% of the scattering of those that carry the heat.", "Half of the heat is carried by phonons below 14 cm⁻¹, and nine tenths below 33, in a spectrum that reaches 351 and whose widest gap runs from 155 to 331. Half is carried by free paths of over 7.3 nm, in modes that hold 0.74% of the heat capacity. Half is carried by phonons that are faster than 1.2 km/s, and half by those that live longer than 5.7 ps. These medians follow whichever modes still carry the heat, so more scattering can raise them.", "By frequency, in steps of 5 cm⁻¹ from zero, the shares of the heat are 8, 12, 34, 16, 12, 6, 4 and 3%, with 5% above 40. By branch, counted from the lowest at each wavevector, the first 6 carry 20, 16, 18, 11, 3 and 2%, and the other 210 together 30%.", "These are the 8 modes with the largest shares of the heat on this mesh of 125 wavevectors, each with its number of equivalent wavevectors, its frequency, speed and lifetime, and their joint share: branch 3 at q = (1/5, 0, 0), ×6, 12 cm⁻¹, 2.6 km/s, 11 ps, 7.2%; branch 4 at q = (1/5, 1/5, 0), ×12, 14 cm⁻¹, 2.1 km/s, 9.1 ps, 6.8%; branch 3 at q = (2/5, 1/5, 0), ×24, 13 cm⁻¹, 1.8 km/s, 6.0 ps, 5.3%; branch 1 at q = (1/5, 1/5, 0), ×12, 5 cm⁻¹, 0.86 km/s, 32 ps, 4.1%; branch 2 at q = (1/5, 0, 0), ×6, 4 cm⁻¹, 0.82 km/s, 60 ps, 4.0%; branch 1 at q = (1/5, 0, 0), ×6, 4 cm⁻¹, 0.82 km/s, 60 ps, 4.0%; branch 2 at q = (1/5, 1/5, 0), ×12, 10 cm⁻¹, 1.6 km/s, 9.7 ps, 4.0%; branch 1 at q = (2/5, 1/5, 1/5), ×24, 12 cm⁻¹, 1.3 km/s, 6.1 ps, 2.8%. The modes nearest Γ also stand for the longer waves that the mesh misses, so their shares, and those of the lowest frequencies, depend on the mesh.", "It would be 7% higher without four-phonon scattering, the same with one isotope of each element, and the same by relaxation times, which treat every collision as resisting the flow. Tunnelling between modes gives 57% of it, or 0.14 W/(m K), which is left out of the shares of the heat above. Our own correction for the longest sound waves, which phono3py's mesh samples poorly, gives 6% of the conductivity. In grains of 100 nm, whose walls scatter every phonon, it is 0.24 W/(m K), or 96% as much. That includes 0.14 W/(m K) of tunnelling, which was calculated again with the walls' scattering added to the modes' widths. Of the heat in those grains, tunnelling aside, half is carried below 15 cm⁻¹ and nine tenths below 34, and the lowest three branches carry 49%. Tunnelling isn't calculated again for the mean values without four-phonon scattering and with one isotope of each element, but is held at 0.14 W/(m K).", "By the fitted force constants, the lowest optical mode at Γ is 13 cm⁻¹, with 52% of its kinetic energy on Te (48% on Te2) and 46% on Cs (44% on Cs2); and the lowest mode of the waves that double the cell, at X, is 9 cm⁻¹, moving the atoms mostly across the wavevector, with 49% of its kinetic energy on Te (40% on Te2) and 49% on Cs (39% on Cs2). Under 40 cm⁻¹ the fit can be off by tens of cm⁻¹, and can hide a weak instability. A mode can be low because its atoms are heavy, so these shares needn't show which atom is held most loosely.", "At 600 K its phonons are strongly damped. Heat then also shifts their frequencies, which is left out, and can change the value by a third or more.", "A separate calculation of its harmonic spectrum, by frozen waves, found no imaginary mode at its own wavevectors.", "The remaining notes are on the crystal's structure and ground state.", "The ground state's band edges weren't searched for again with spin–orbit coupling, so its gap with that may be too wide."]}, "run_times": {"this_property": ["Drawing of randomly displaced supercells: 4 s on 4 vCPUs (AMD EPYC).", "r²SCAN+rVV10 single point, 19 runs: from 42 s (216 atoms, 1 k-point) to 7.7 min (360 atoms, 1 k-point) on 16 vCPUs, summing to 74 min.", "r²SCAN+rVV10 single point, 5 runs (360 atoms): from 95 s (1 k-point) to 9.2 min (2 k-points) on 32 vCPUs, summing to 25 min.", "r²SCAN DFPT permittivity and Born charges with their ground state (72 atoms, 4 k-points, further k-points of its own for the field's response): 4.3 min on 16 vCPUs (Intel Xeon).", "phono3py and FourPhonon, phonon Boltzmann transport with three-phonon scattering and randomly sampled four-phonon processes, after a fit of force constants to given forces (72 atoms, 125 three-phonon q-points): 9.5 min on 16 vCPUs (Intel Xeon).", "Together these used 37 vCPU-hours."]}}